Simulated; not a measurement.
{"formula": "ScZn2", "space_group": "P6_3/mmc", "property": "phonon spectrum", "method": {"name": "harmonic phonons by finite displacements in r²SCAN", "program": "The DFT code for the forces and phonopy 4.13 for the interpolation, with our own scripts for the force constants and sums", "known_error": "In our tests on crystals that r²SCAN makes metals without moments, the entropy at 298 K was typically 2% from the measured one and at worst 13% too low (13 crystals), the highest optical frequency at Γ, without any longitudinal shift, typically 4% and at worst 14% (14), and the zone's boundary wasn't tested."}, "notes": ["The force constants are from frozen waves at 8 distinct wavevectors, on a superlattice that is at least 16 Å across.", "The electrons are smeared by 0.15 eV, which weakens any anomaly that comes from the Fermi surface.", "The sums over the modes are given whether or not the crystal survives to each temperature, and leave out anharmonicity, thermal expansion and the electrons' part.", "The k-points can move a metal's low modes far: in our tests a denser mesh raised one by half in one metal, and made a large imaginary one real in another.", "An instability that the Fermi surface causes between the calculated wavevectors could be missed, as could a weak one to a uniform strain.", "The Debye temperature is that of a Debye spectrum with the same mean frequency, and can lie far from the usual one, which rests on the sound waves.", "The dispersion's lines are in the reciprocal axes of the conventional cell, and run from Γ up to the wave that doubles the primitive cell. A point with * is interpolated, which is least sure for the lowest branches, and can make a real mode imaginary.", "The remaining notes are on the crystal's structure and ground state.", "A real form can lie above another if it is made at high pressure or temperature. DFT can also misrank two forms, as r²SCAN puts rutile above anatase, and hcp Co above bcc."], "structure": {"cell": {"a": 5.217, "c": 8.409}, "sites": [["Sc", "4f", "1/3", "2/3", 0.0617], ["Zn", "2a", 0, 0, 0], ["Zn", "6h", 0.8291, 0.6582, 0.25]], "relaxed_in": "r²SCAN", "starting_structure": "a calculated one from the Materials Project"}, "values": {"has_imaginary_modes": false, "highest_frequency_cm-1": 256, "optical_frequencies_at_gamma_cm-1": [97, 97, 104, 106, 106, 106, 117, 121, 121, 130, 130, 133, 133, 157, 163, 163, 164, 166, 171, 171, 175, 175, 176, 187, 187, 190, 190, 199, 209, 209, 214, 243, 256], "frequencies_at_zone_boundary_cm-1": {"A": [58, 58, 58, 58, 97, 97, 105, 105, 120, 120, 120, 120, 136, 136, 136, 136, 146, 146, 165, 165, 165, 165, 174, 174, 174, 174, 177, 177, 204, 204, 204, 204, 208, 208, 248, 248], "M": [86, 94, 98, 100, 100, 109, 110, 113, 116, 124, 127, 127, 129, 132, 137, 137, 146, 146, 147, 152, 157, 158, 160, 162, 164, 180, 185, 186, 201, 205, 206, 207, 211, 217, 222, 234], "L": [95, 95, 106, 106, 108, 108, 110, 110, 116, 116, 124, 124, 132, 132, 135, 135, 144, 144, 148, 148, 153, 153, 158, 158, 163, 163, 191, 191, 201, 201, 213, 213, 213, 213, 226, 226]}, "dispersion_cm-1": {"(ζ, 0, 0)": {"ζ = 0": [0, 0, 0, 97, 97, 104, 106, 106, 106, 117, 121, 121, 130, 130, 133, 133, 157, 163, 163, 164, 166, 171, 171, 175, 175, 176, 187, 187, 190, 190, 199, 209, 209, 214, 243, 256], "ζ = 1/4*": [54, 56, 92, 95, 101, 102, 107, 108, 111, 117, 122, 126, 131, 132, 133, 136, 152, 154, 154, 157, 158, 162, 166, 172, 173, 176, 179, 196, 196, 199, 201, 211, 211, 213, 232, 247], "ζ = 1/2": [86, 94, 98, 100, 100, 109, 110, 113, 116, 124, 127, 127, 129, 132, 137, 137, 146, 146, 147, 152, 157, 158, 160, 162, 164, 180, 185, 186, 201, 205, 206, 207, 211, 217, 222, 234]}, "(ζ, ζ, 0)": {"ζ = 0": [0, 0, 0, 97, 97, 104, 106, 106, 106, 117, 121, 121, 130, 130, 133, 133, 157, 163, 163, 164, 166, 171, 171, 175, 175, 176, 187, 187, 190, 190, 199, 209, 209, 214, 243, 256], "ζ = 1/3": [92, 98, 104, 104, 105, 105, 108, 108, 110, 110, 118, 124, 132, 138, 138, 141, 143, 143, 149, 149, 151, 151, 158, 177, 177, 182, 196, 196, 199, 199, 200, 205, 215, 218, 218, 220], "ζ = 1/2": [86, 94, 98, 100, 100, 109, 110, 113, 116, 124, 127, 127, 129, 132, 137, 137, 146, 146, 147, 152, 157, 158, 160, 162, 164, 180, 185, 186, 201, 205, 206, 207, 211, 217, 222, 234]}, "(0, 0, ζ)": {"ζ = 0": [0, 0, 0, 97, 97, 104, 106, 106, 106, 117, 121, 121, 130, 130, 133, 133, 157, 163, 163, 164, 166, 171, 171, 175, 175, 176, 187, 187, 190, 190, 199, 209, 209, 214, 243, 256], "ζ = 1/4*": [30, 30, 51, 81, 81, 105, 106, 114, 114, 126, 126, 126, 126, 126, 135, 138, 138, 161, 164, 164, 168, 168, 174, 174, 174, 177, 179, 179, 197, 197, 202, 208, 208, 212, 245, 253], "ζ = 1/2": [58, 58, 58, 58, 97, 97, 105, 105, 120, 120, 120, 120, 136, 136, 136, 136, 146, 146, 165, 165, 165, 165, 174, 174, 174, 174, 177, 177, 204, 204, 204, 204, 208, 208, 248, 248]}}, "density_of_states": {"bin_width_cm-1": 20, "percent_of_modes": [0, 0, 1, 2, 7, 17, 17, 16, 11, 9, 14, 4, 1]}, "mean_frequency_cm-1": 152, "mean_frequency_by_element_cm-1": {"Sc": 167, "Zn": 144}, "debye_temperature_of_the_mean_frequency_K": 291, "widest_gap_cm-1": 0, "zero_point_energy_meV_per_atom": 28.2, "vibrational_free_energy_meV_per_atom": {"50 K": 28, "100 K": 24, "200 K": 5, "298 K": -26, "600 K": -163, "1000 K": -405}, "vibrational_entropy_J_per_K_mol_atoms": {"50 K": 2.8, "100 K": 11.2, "200 K": 25.2, "298 K": 34.5, "600 K": 51.5, "1000 K": 64.1}, "isochoric_heat_capacity_J_per_K_mol_atoms": {"50 K": 7.3, "100 K": 17.0, "200 K": 22.5, "298 K": 23.8, "600 K": 24.6, "1000 K": 24.8}, "isochoric_specific_heat_at_298_K_J_per_g_K": 0.406, "mean_on_site_force_constant_N_per_m": {"Sc": 78, "Zn": 87}, "rms_displacement_along_one_axis_at_298_K_Å": {"Sc": 0.089, "Zn": 0.087}, "rms_displacement_along_one_axis_at_0_K_Å": {"Sc": 0.049, "Zn": 0.045}, "rms_displacement_by_axis_at_298_K_Å": {"Sc": {"c": 0.091, "perpendicular to c": 0.089}, "Zn": {"c": 0.086, "perpendicular to c": 0.088}}}, "ground_state": {"method": "r²SCAN", "program": "dft", "energy_above_hull_meV_per_atom": 18, "magnetic_order": "none"}, "notes_on_the_results": {"notes": ["The zone's boundary is listed only where a wave doubles the cell. The softest mode there has 76% of its kinetic energy on Zn and 24% on Sc, and moves the atoms mostly perpendicular to c.", "The spectrum has no gap wider than 6 cm⁻¹.", "The remaining notes are on the crystal's structure and ground state.", "The crystal lies 18 meV per atom above another structure of this formula, one built by analogy with a form of LuZn₂, in space group P6/mmm."]}, "run_times": {"this_property": ["r²SCAN single point (12 atoms, 648 k-points): 21 s on 4 vCPUs (AMD EPYC).", "r²SCAN single point, 39 runs: from 40 s (12 atoms, 648 k-points) to 11 min (72 atoms, 108 k-points) on 16 vCPUs, summing to 2.2 h.", "phonopy, phonon spectrum and thermal properties from given force constants (12 atoms): 2 s on 4 vCPUs (AMD EPYC).", "phonopy, phonon density of states from given force constants (12 atoms): 2 s on 4 vCPUs (AMD EPYC).", "phonopy, phonon dispersion from given force constants (12 atoms): 1 s on 4 vCPUs (AMD EPYC).", "Together these used 36 vCPU-hours."]}}